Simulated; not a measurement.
{"formula": "EuNiIn4", "space_group": "Cmcm", "property": "Bader charges", "method": {"name": "r²SCAN, with Bader's analysis of the density", "program": "our DFT code", "known_error": "In our tests on over 100 crystals, our DFT code's and VASP's mean charges of an element differed by 0.01 e in the median, and by about 0.3 e at most, in perchlorates, where our DFT code's match a calculation with all the electrons."}, "notes": ["Sites are numbered by element in the order of the structure's list, and are given only where an element's atoms differ by 0.05 e or more.", "A Bader charge is not an oxidation state: in a salt it's usually smaller, and in an alloy it also counts how the atoms share the space.", "Our own script averages the atoms' charges, and gives any maximum of the density on a bond between two like atoms of a non-metal or metalloid to those atoms.", "Electrons between the atoms, as in an electride, count as an atom's unless the density has a maximum there.", "The remaining notes are on the crystal's structure and ground state.", "r²SCAN puts Eu's filled 4f levels too high, which narrows the gap of a compound of divalent Eu or closes it, and its volume can be 5% too small.", "r²SCAN can choose the wrong magnetic order in a metal."], "structure": {"cell": {"a": 4.48, "b": 16.996, "c": 7.152}, "sites": [["Eu", "4c", 0, 0.3802, 0.25], ["Ni", "4c", 0, 0.7238, 0.25], ["In", "4a", 0, 0, 0], ["In", "4c", 0, 0.5748, 0.25], ["In", "8f", 0, 0.1893, 0.0466]], "relaxed_in": "r²SCAN", "starting_structure": "a calculated one from the Materials Project"}, "values": {"mean_charges_e": {"Eu": 1.24, "Ni": -0.65, "In": -0.15}, "charges_of_unlike_sites_e": {"In1": -0.34, "In2": -0.14, "In3": -0.06}, "mean_basin_volumes_Å3": {"Eu": 21.1, "Ni": 16.7, "In": 24.6}}, "ground_state": {"method": "r²SCAN", "program": "our DFT code", "energy_above_hull_meV_per_atom": 0, "magnetic_order": "antiferromagnetic"}, "run_times": {"this_property": ["Our DFT code, r²SCAN single point with Bader charges (24 atoms, 192 k-points, spin-polarised): 3.1 min on 16 vCPUs (AMD EPYC)."]}}